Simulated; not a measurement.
{"formula": "Y2O3", "space_group": "Ia-3", "property": "point defect", "of": {"defect": "Mn on Y's site", "site": ["Y", "8a", 0, 0, 0]}, "method": {"name": "HSE06 supercell at one k-point, with the atoms relaxed from where r²SCAN left them after a search in PBEsol, and corrected for its size, with r²SCAN's changes of energy in a larger supercell of 160 atoms", "program": "VASP 6.6.1, with our DFT code for the band gap and the permittivities, and pydefect 0.10.1 for the correction", "known_error": "Twelve levels of V to Ni in five semiconductors, none an oxide or halide, lay 0.2 eV too near the valence band on average and up to 0.75; those tests had no larger supercell and no relaxation in the hybrid."}, "notes": ["The remaining notes are on the crystal's structure and ground state.", "The gap in r²SCAN is typically 20 to 30% too narrow, by our tests."], "caution": "Some of these results are doubtful; see the notes after them.", "values": {"host_band_gap_eV": 5.65, "stable_charges": [2, 1, 0, -1], "transition_levels": [{"charges": "+2/+1", "above_valence_band_eV": 0.18, "below_conduction_band_eV": 5.47}, {"charges": "+1/0", "above_valence_band_eV": 1.84, "below_conduction_band_eV": 3.81}, {"charges": "0/-1", "above_valence_band_eV": 2.6, "below_conduction_band_eV": 3.05}], "capture_of_a_carrier": {"charge_before": 0, "captures": "electron", "zero_phonon_line_eV": 3.05, "relaxation_energy_eV": null, "mean_phonon_energy_meV": null, "huang_rhys_factor": null, "classical_barrier_to_nonradiative_capture_eV": null, "emission_peak_if_radiative_eV": null, "emission_width_at_300_K_eV": null}}, "structure": {"cell": {"a": 10.61}, "sites": [["Y", "8a", 0, 0, 0], ["Y", "24d", 0.2826, 0, 0.25], ["O", "48e", 0.0983, 0.1408, 0.6299]], "relaxed_in": "r²SCAN", "starting_structure": "a measured one from the Crystallography Open Database"}, "ground_state": {"method": "r²SCAN", "program": "our DFT code", "energy_above_hull_meV_per_atom": 0, "magnetic_order": "none"}, "notes_on_the_results": {"notes": ["Charges from +4 to −2 were calculated, in a supercell of 80 atoms whose images lie 10.6 Å apart. There, at one mean-value k-point, away from Γ, VASP relaxed 84 defect structures with PBEsol, and then, with r²SCAN, the best at each charge that the defect held. A relaxation stops, often at its first step in the second functional, once it is predicted to gain under 4 meV more in the first or 8 meV in the second, and that gain is counted. One that runs out of steps may have up to 50 meV left. The size correction (after Kumagai and Oba) uses a static permittivity of 12.8. Each of two sites of Y had its own search through the charges. The numbers here are for the site Y1, on which the defect costs least in r²SCAN, to within 0.05 eV, at a charge of 0.", "VASP then relaxed the perfect cell and six of the defect's structures in HSE06, on the same lattice. The perfect cell's atoms moved by up to 0.01 Å, which gained 0.01 eV, and the defect's structures were given the same moves beforehand. The valence-band top is the perfect cell's highest level, moved by r²SCAN's step from its k-point to the true top, and the gap of 5.7 eV is HSE06's by our DFT code.", "With r²SCAN, VASP also relaxed the states that are stable or nearly so in a larger supercell, of 160 atoms whose images lie 15.0 Å apart, and corrected them likewise. That changed their energies by −0.04 eV at +2, −0.01 eV at +1, −0.05 eV at 0, +0.01 eV at −1 and −0.02 eV at −2. HSE06 wasn't run in that cell, and its energies at those charges are given the same changes.", "As the Fermi level rises through the gap, the defect's charge goes from +2 to +1, then 0, then −1. (+2/+1) lies 0.18 eV above the valence-band top and 5.47 eV below the conduction-band bottom. (+1/0) lies 1.84 eV above the valence-band top and 3.81 eV below the conduction-band bottom. (0/−1) lies 2.60 eV above the valence-band top and 3.05 eV below the conduction-band bottom.", "At a charge of +2, with two unpaired electrons and 74% of the atoms' spin on one Mn, it has 6 O at 1.90 to 2.04 Å, where Y had 6 O at 2.29 Å. At a charge of +1, with three unpaired electrons and 92% of the atoms' spin on one Mn, it has 6 O at 2.00 Å, where Y had 6 O at 2.29 Å. At a charge of 0, with four unpaired electrons and 96% of the atoms' spin on one Mn, it has 6 O at 1.98 to 2.27 Å, where Y had 6 O at 2.29 Å. At a charge of −1, with five unpaired electrons and 96% of the atoms' spin on one Mn, it has 6 O at 2.30 Å, where Y had 6 O at 2.29 Å.", "The defect's own relaxation in HSE06 gained 0.18 eV at +4, 0.41 eV at +2, 0.00 eV at +1, 0.01 eV at 0, 0.01 eV at −1 and 0.03 eV at −2.", "At a charge of 0 the defect can capture an electron from the conduction-band bottom, which frees 3.05 eV. The energy that the atoms then give to phonons is too sensitive to the small forces that were left on the initial structure, so it isn't given, and nor is what follows from it. Any error in HSE06's gap passes into these energies. Transitions within Mn's own d or f shells weren't calculated. In our one test, HSE06 put the emission of C in GaN 0.6 eV too low.", "Where Mn has a partly filled d or f shell, its levels are less sure, since its starting structures and spins are r²SCAN's, and a hybrid too can misplace such a shell. That near the valence-band top, and at so high a charge, (+2/+1) may not lie in the gap at all, given the error of the correction for the cell's size.", "The levels on the other site are only for information, and are from r²SCAN's energies in the first supercell, counted from HSE06's valence-band top. On Y2 it costs 0.08 eV more in mid-gap, and has (+3/+2) at 0.26 eV; (+2/+1) at 0.69 eV; (+1/0) at 2.14 eV; (0/−1) at 2.95 eV; (−1/−2) at 5.48 eV.", "Places off the site weren't searched at a charge of +4, and so small an ion may lie lower at one. Only the nearest neighbours are listed, so longer bonds may be left out. An element's sites are numbered in the order in which the structure lists them.", "In the study in r²SCAN, the last hole at a charge of +2 is bound hardly more deeply, if at all, than one that traps itself in the perfect crystal, which gains 0.51 eV with its self-interaction avoided. So it may belong or pass to the host, and that charge may not be stable. HSE06 often makes so wide a gap too narrow, by a few tenths of an eV or, in the widest, by over 2 eV, so levels may lie further from one edge or both than is given, and one just inside the true gap may be missed.", "At least one of VASP's SCFs in the hybrid diverged. Our script discards such an SCF and tries again, with gentler mixing or else by direct minimisation (ALGO = All), which the inputs here may not show. A retry can fail too, or end in an electronic state that isn't the lowest.", "The remaining notes are on the crystal's structure and ground state.", "Only estimates put some other structures of this formula higher, so one may still be lower. They rest partly on a stored DFT result in ABINIT's r²SCAN, shifted by a fit to the scale of our DFT code's r²SCAN, and partly on structures that a learned potential relaxed, and DFT didn't."]}, "run_times": {"this_property": ["Our DFT code, r²SCAN single point (40 atoms, 3×3×3 k-mesh): 11 s on 4 vCPUs (Intel Xeon 6975P-C).", "Our DFT code, HSE06 single point with band energies (40 atoms, 2×2×2 k-mesh, bands at 2 k-points): 1.7 min on 16 vCPUs (AMD EPYC).", "Our DFT code, r²SCAN single point with band energies (40 atoms, 32 k-points, bands at 4 k-points): 79 s on 4 vCPUs (AMD EPYC 7R43).", "Our DFT code, r²SCAN DFPT Γ-point phonons, permittivity and Born charges with their ground state (40 atoms, 3×3×3 k-mesh, further k-points of its own for the field's response): 6 s on one H100 GPU.", "pydefect, finite-size charge corrections, 92 runs: 2 to 4 s each on 4 vCPUs, summing to 3.9 min.", "Its runs, timed or not, include those on the perfect crystal, and the semilocal search for the defect's structures."]}}